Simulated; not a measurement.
{"formula": "Ti6NbMn2", "space_group": "C2/m", "property": "Bader charges", "method": {"name": "r²SCAN, with Bader's analysis of the density", "program": "our DFT code", "known_error": "In our tests on over 100 crystals, our DFT code's and VASP's mean charges of an element differed by 0.01 e in the median, and by about 0.3 e at most, in perchlorates, where our DFT code's match a calculation with all the electrons."}, "notes": ["Sites are numbered by element in the order of the structure's list, and are given only where an element's atoms differ by 0.05 e or more.", "A Bader charge is not an oxidation state: in a salt it's usually smaller, and in an alloy it also counts how the atoms share the space.", "Our own script averages the atoms' charges, and gives any maximum of the density on a bond between two like atoms of a non-metal or metalloid to those atoms.", "Electrons between the atoms, as in an electride, count as an atom's unless the density has a maximum there."], "structure": {"cell": {"a": 10.107, "b": 3.042, "c": 9.53, "beta": 108}, "sites": [["Ti", "4i", 0.0182, 0, 0.3291], ["Ti", "4i", 0.3148, 0, 0.1236], ["Ti", "4i", 0.3152, 0, 0.4188], ["Nb", "2a", 0, 0, 0], ["Mn", "4i", 0.3408, 0, 0.7839]], "relaxed_in": "r²SCAN", "starting_structure": "a calculated one from the Alexandria database"}, "values": {"mean_charges_e": {"Ti": 0.58, "Nb": -0.11, "Mn": -1.67}, "charges_of_unlike_sites_e": {"Ti1": 0.58, "Ti2": 0.67, "Ti3": 0.48}, "mean_basin_volumes_Å3": {"Ti": 13.7, "Nb": 19.1, "Mn": 19.0}}, "ground_state": {"method": "r²SCAN", "program": "our DFT code", "energy_above_hull_meV_per_atom": 28, "magnetic_order": "none"}, "run_times": {"this_property": ["Our DFT code, r²SCAN single point with Bader charges (9 atoms, 756 k-points): 23 s on 16 vCPUs (AMD EPYC)."]}}